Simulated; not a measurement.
{"formula": "KYMo2O8", "space_group": "Pbcn", "property": "electric field gradients and quadrupole couplings", "method": {"name": "r²SCAN", "program": "dft", "known_error": "In our tests on 74 crystals, 83 quadrupole couplings of various elements lay typically 10% from the measured ones, and within 25% four times in five, though small ones can be far off."}, "notes": ["The gradients are for atoms at rest. Vzz is the tensor's principal value of largest size. A coupling is the size of eQVzz/h, for the isotope's tabulated quadrupole moment Q (Stone, IAEA, INDC(NDS)-0833, 2021). A site's number counts its element's sites in the structure's order.", "The remaining notes are on the crystal's structure and ground state.", "In a wide-gap oxide of Ti, V, Nb, Ta, Mo or W, the gap in r²SCAN is typically 0 to 15% below the measured edge of absorption, by our tests."], "structure": {"cell": {"a": 5.073, "b": 18.434, "c": 7.953}, "sites": [["K", "4c", 0, 0.2267, 0.25], ["Y", "4c", 0, 0.9953, 0.25], ["Mo", "8d", 0.0209, 0.3989, 0.5118], ["O", "8d", 0.1066, 0.3124, 0.9816], ["O", "8d", 0.2311, 0.4017, 0.3348], ["O", "8d", 0.2408, 0.4069, 0.6865], ["O", "8d", 0.2502, 0.0349, 0.5033]], "relaxed_in": "r²SCAN", "starting_structure": "a calculated one from the Materials Project"}, "values": {"sites": {"K": {"Vzz_1e21_V_per_m2": 1.37, "asymmetry": 0.54, "Vzz_axis": "at 65° to its shortest bond (to O)", "isotope": "39K", "quadrupole_coupling_size_MHz": 2.0, "highest_NQR_line_MHz": 1.04}, "Y": {"Vzz_1e21_V_per_m2": -5.69, "asymmetry": 0.62}, "Mo": {"Vzz_1e21_V_per_m2": -8.68, "asymmetry": 0.39, "isotope": "95Mo", "quadrupole_coupling_size_MHz": 4.62, "highest_NQR_line_MHz": 1.35}, "O1": {"Vzz_1e21_V_per_m2": 0.75, "asymmetry": 0.76, "isotope": "17O", "quadrupole_coupling_size_MHz": 0.461, "highest_NQR_line_MHz": 0.127}, "O2": {"Vzz_1e21_V_per_m2": 2.53, "asymmetry": 0.78, "isotope": "17O", "quadrupole_coupling_size_MHz": 1.57, "highest_NQR_line_MHz": 0.429}, "O3": {"Vzz_1e21_V_per_m2": 3.05, "asymmetry": 0.57, "isotope": "17O", "quadrupole_coupling_size_MHz": 1.89, "highest_NQR_line_MHz": 0.536}, "O4": {"Vzz_1e21_V_per_m2": 3.22, "asymmetry": 0.66, "isotope": "17O", "quadrupole_coupling_size_MHz": 1.99, "highest_NQR_line_MHz": 0.558}}}, "ground_state": {"method": "r²SCAN", "program": "dft", "energy_above_hull_meV_per_atom": 0, "magnetic_order": "none"}, "run_times": {"this_property": ["r²SCAN single point with electric field gradients (48 atoms, 48 k-points): 24 s on 16 vCPUs (AMD EPYC)."]}}